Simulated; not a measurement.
{"formula": "La3PdZn2", "space_group": "P4/mmm", "property": "magnetic moments under pressure", "method": {"name": "r²SCAN, from cells of slightly less and more volume with the shape and atoms relaxed, at 0 K", "program": "dft", "known_error": "In our tests of r²SCAN on three strongly magnetic metals, the net moment's fall with pressure was within 12% of the measured one in two of them, but three times too small in YFe₂, and in 29 crystals whose d ln m/d ln V was 1 or more, another meta-GGA found no magnetic order in half, and typically differed by a factor of two in the rest."}, "caution": "The crystal's structure or ground state is in some doubt; see the notes after the results.", "values": {"log_moment_slope_with_log_volume": null, "hydrostatic_bulk_modulus_GPa": 56.2}, "structure": {"cell": {"a": 3.752, "c": 11.024}, "sites": [["La", "1a", 0, 0, 0], ["La", "2g", 0, 0, 0.3397], ["Pd", "1d", 0.5, 0.5, 0.5], ["Zn", "2h", 0.5, 0.5, 0.1659]], "relaxed_in": "r²SCAN", "starting_structure": "a calculated one from the Alexandria database"}, "ground_state": {"method": "r²SCAN", "program": "dft", "energy_above_hull_meV_per_atom": 24, "magnetic_order": "ferromagnetic", "kind_of_order_is_decided_in_this_method": false}, "notes_on_the_results": {"notes": ["With 2% less and more volume (steps of 0.02 in ln V), and the shape and atoms relaxed, in the same magnetic order, the pressure changes by +1.17 and −1.08 GPa, which is a bulk modulus of 56.2 GPa. Each 1% of volume changes a by 0.29% and c by 0.41%.", "The moments are too weak for a slope, at 0.032 μB per atom. From the squeezed cell to the stretched one, the integral of the spin density's size is 0.029, 0.032 and 0.035 μB per atom.", "The remaining notes are on the crystal's structure and ground state.", "The magnetic order is undecided, since the lowest states are too close to rank with confidence. DFT often gives a metal weak moments that the real one lacks, so this one's may not be real."]}, "run_times": {"this_property": ["r²SCAN relaxation in a fixed cell, 5 runs (6 atoms, 588 k-points, spin-polarised): from 9 s (1 step) to 29 s (3 steps) on 16 vCPUs, summing to 1.7 min."]}}